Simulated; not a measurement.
{"formula": "AlH3", "space_group": "R-3c", "property": "relaxed structure and ground state", "method": {"name": "OFR2", "program": "VASP 6.6.1", "in_general": "The crystal is relaxed with density functional theory in VASP, a plane-wave PAW code, using OFR2, a meta-GGA functional that takes the density's Laplacian in place of the orbitals' kinetic energy, with spin. DFT starts from a learned potential's guess (PET-MAD or PET-OMat) where that lies near the starting structure, and from the starting structure too where the guess goes far. A few collinear magnetic orders are tried wherever a moment survives, and the relaxation keeps the starting symmetry unless such an order lowers it. All this is at 0 K, for perfectly ordered crystals, without zero-point energy, spin–orbit coupling, a Hubbard U or long-range dispersion forces. VASP gives the energies, forces and stresses, and our own optimiser moves the atoms and the cell, with the stress corrected for the finite cutoff. In our tests 14 of 17 magnets with up to four atoms gave a result, for 4 to 38 core-hours each, and most larger ones hadn't after three hours on 16 CPUs. Its stress missed its energy's slope by enough to move the volumes of elemental H, Mn and Fe by 4 to 5%, and its forces on Zr were noisy by up to 0.08 eV/Å. Two elements that it doesn't take here converged in it to energies that seem too low by over 0.1 eV per atom, and a compound could do the same.", "caveats": ["In our tests this functional took one or more elements, which it isn't run on, to energies that seem too low by over 0.1 eV per atom. A compound could do the same."]}, "values": {"volume_Å3_per_atom": 8.15, "density_g_per_cm3": 1.53, "formation_energy_eV_per_atom": -0.061, "band_gap_eV": 2.75, "least_direct_gap_eV": 2.83, "magnetic_order": "none"}, "structure": {"cell": {"a": 4.386, "c": 11.746}, "sites": [["Al", "6b", 0, 0, 0], ["H", "18e", 0.3624, 0, 0.25]], "relaxed_in": "OFR2", "starting_structure": "a calculated one from the Materials Project", "before_relaxation": {"space_group": "R-3c", "cell": {"a": 4.407, "c": 11.711}, "sites": [["Al", "6b", 0, 0, 0], ["H", "18e", 0.3674, 0, 0.25]]}}, "notes_on_the_results": {"notes": ["Relaxed AlH₃: space group R-3c, 8 atoms in the primitive cell, 8.15 Å³ per atom, 1.53 g/cm³", "Neighbours: Al has 6 H at 1.71 Å [AlH₆ octahedron]. H has 2 Al at 1.71 Å (139° apart). The shortest Al–Al distance is 3.20 Å.", "Formation energy: −0.061 eV per atom, from fcc Al (space group Fm-3m) and H₂ molecules.", "Magnetism: no moments survive from a start with parallel spins.", "Band gap (OFR2): 2.75 eV, indirect, from a point near k = (0.13, 0.24, 0.85) to Γ. The least direct gap is 2.83 eV, at Γ. Here k is in the reciprocal axes of the conventional cell."]}, "run_times": {"this_calculation": ["VASP, OFR2 single point, 2 runs (8 atoms): 55 s (4×4×4 k-mesh, spin-polarised, light settings) and 80 s (7×7×7 k-mesh) on 4 vCPUs.", "The learned potential PET-OMat, finite-difference Hessian to precondition DFT's relaxation (8 atoms): 10 s on 4 vCPUs (AMD EPYC).", "VASP, OFR2 relaxation (8 atoms, 4×4×4 k-mesh, 4 steps): 2.3 min on 4 vCPUs (AMD EPYC).", "VASP, OFR2 single point with band energies, 2 runs (8 atoms, 162 k-points): 77 s (bands at 27 k-points) and 2.6 min (bands at 137 k-points) on 4 vCPUs.", "Together these used 34 vCPU-minutes."]}}